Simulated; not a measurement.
{"formula": "GeO", "space_group": "Pca2_1", "property": "point defect", "of": {"defect": "interstitial O"}, "method": {"name": "DD-RSH-CAM supercell at one k-point, with the atoms held where r²SCAN+rVV10 left them after a search in PBEsol, and corrected for its size", "program": "VASP 6.6.1, with our DFT code for the band gap and the permittivities, and pydefect 0.10.1 for the correction"}, "notes": ["Charges from 0 to −2 were calculated, in a supercell of 64 atoms whose images lie 10.5 Å apart. There, at one mean-value k-point, away from Γ, VASP relaxed eleven defect structures with PBEsol, and then, with r²SCAN+rVV10, the best at each charge that the defect held. A relaxation stops, often at its first step in the second functional, once it is predicted to gain under 4 meV more in the first or 8 meV in the second, and that gain is counted. One that runs out of steps may have up to 50 meV left. The size correction (after Kumagai and Oba) uses a static permittivity of 8.1 to 11.7 by axis.", "VASP then ran DD-RSH-CAM on four of the defect's structures and on the perfect cell, with the atoms held. Those are the states that were stable in r²SCAN or might become so, and the hybrid hasn't tested any other charge. The valence-band top is the perfect cell's highest level, moved by r²SCAN's step from its k-point to the true top, and the gap of 3.2 eV is DD-RSH-CAM's by our DFT code. DD-RSH-CAM's share of exact exchange falls from 100% at short range to 20% at long range, which is the inverse of the crystal's electronic permittivity, and is half way between at 0.4 Å.", "Only the nearest neighbours are listed, so longer bonds may be left out.", "In our tests on nine oxides of Zn, Cd or main-group metals, DD-RSH-CAM's gap was always wider than the measured one, by 0.7 eV on average. So this gap may be too wide, and levels may lie nearer one edge or both than is given.", "The remaining notes are on the crystal's structure and ground state.", "The gap in r²SCAN+rVV10 is typically 20 to 30% too narrow, by our tests."], "caution": "Some of these results are doubtful; see the notes after them.", "structure": {"cell": {"a": 5.054, "b": 5.268, "c": 4.739}, "sites": [["Ge", "4a", 0.0372, 0.22, 0], ["O", "4a", 0.1232, 0.0951, 0.369]], "relaxed_in": "r²SCAN+rVV10", "starting_structure": "a guess, made by putting other elements into another crystal's structure, and relaxing or resizing it with learned potentials"}, "values": {"host_band_gap_eV": 3.24, "stable_charges": [0, -2], "further_charges_may_be_stable": true, "transition_levels": [{"charges": "0/-2", "above_valence_band_eV": 1.95, "below_conduction_band_eV": 1.29}]}, "ground_state": {"method": "r²SCAN+rVV10", "program": "our DFT code", "energy_above_hull_meV_per_atom": 170, "magnetic_order": "none"}, "notes_on_the_results": {"notes": ["As the Fermi level rises through the gap, the defect's charge goes from 0 to −2. (0/−2) lies 1.95 eV above the valence-band top and 1.29 eV below the conduction-band bottom. It takes more than one electron at once (negative U), and there the charge −1 lies 0.41 eV higher. No positive state was found to be stable in the gap.", "Counting from the valence-band top, the study from r²SCAN+rVV10's energies, in HSE06's gap of 2.7 eV, has (0/−2) at 1.34 eV. That puts (0/−2) 1.38 eV below HSE06's conduction-band bottom.", "At a charge of −2, it has 3 Ge at 1.92 to 2.12 Å. At a charge of 0, it has 1 Ge at 1.68 Å.", "At a charge of −1, DD-RSH-CAM leaves a force of 1.0 eV/Å, net of any in the perfect cell, on an atom of a localised state that misses being stable by 0.41 eV, so that state might gain up to some tenths of an eV by relaxing.", "No run was made at a positive charge, since the search stops where PBEsol shows no level of the defect's own for more holes, so such a state isn't ruled out."], "on_the_method": {"known_error": "This sort of defect wasn't checked systematically, but donors' levels deeper than 0.1 eV were 0.4 eV from measured ones on average, and anion vacancies' 0.2 eV."}}, "run_times": {"this_property": ["Our DFT code, r²SCAN DFPT permittivity and Born charges with their ground state (8 atoms, 108 k-points, further k-points of its own for the field's response): 10 s on 16 vCPUs (AMD EPYC).", "Our DFT code, RPA@r²SCAN dielectric matrix at one q-point with its ground state (8 atoms, 4 k-points, 1,133 empty bands, 150 eV screening cutoff): 14 s on 16 vCPUs (AMD EPYC).", "Our DFT code, DD-RSH-CAM single point (8 atoms, 5×5×5 k-mesh): 39 s on 16 vCPUs (AMD EPYC).", "Our DFT code, DD-RSH-CAM's screened stand-in single point with band energies (8 atoms, 5×5×5 k-mesh, bands at 2 k-points): 57 s on 16 vCPUs (AMD EPYC).", "Our DFT code, r²SCAN single point, 2 runs (8 atoms): 8 s (96 k-points) and 16 s (300 k-points) on 4 vCPUs (AMD EPYC).", "Our DFT code, r²SCAN single point with band energies, 2 runs (8 atoms, 96 k-points): 10 s (bands at 21 k-points) and 19 s (bands at 114 k-points) on 4 vCPUs (AMD EPYC).", "Our DFT code, HSE06 single point with band energies (8 atoms, 5×5×5 k-mesh, bands at 2 k-points): 34 s on 16 vCPUs (AMD EPYC).", "Our DFT code, r²SCAN single point with band energies (8 atoms, 192 k-points, bands at 4 k-points): 9 s on 4 vCPUs (AMD EPYC).", "Our DFT code, r²SCAN DFPT Γ-point phonons, permittivity and Born charges with their ground state (8 atoms, 108 k-points, further k-points of its own for the field's response): 20 s on 16 vCPUs (AMD EPYC).", "pydefect, finite-size charge corrections, 17 runs: 2 to 3 s each on 4 vCPUs (AMD EPYC), summing to 43 s.", "Its runs, timed or not, include those on the perfect crystal, and the semilocal search for the defect's structures."]}}